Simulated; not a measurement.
{"fragment": "SiH3", "formula": "SiH3", "covered_by": "CH3*, 12 in the cell, or 7.9 a nm²", "face": "TaSi₂(10-12)", "about": "Part of a network of reactions for the thermal atomic layer deposition of TaSi2 on itself. The slab was cut from the crystal at rev-vdW-DF2's lattice (a = 4.800, c = 6.586 Å), and is 7.6 Å thick, with its lowest 52% of atoms held and Si outermost. In rev-vdW-DF2 it had the lowest surface energy of 24 endings of 6 low-index faces that aren't polar, each in its smallest cell, at chemical potentials midway between those of the film's equilibria with its two neighbouring solids. In rev-vdW-DF2's tests of this slab with Cl, CO and an adatom, a finer k-mesh than the energies' moved an energy of adsorption by up to 0.009 eV (0.6%), a wider cell (where the site was the same) by 0.01 eV (0.7%), and more held layers by 0.06 eV (3.8%), where the percentages are of those energies' mean size.", "method": "Plane-wave PAW DFT in our DFT code. rev-vdW-DF2 made the structures and vibrations, from starts that learned potentials proposed, and r²SCAN+rVV10, optB88-vdW and RPBE are single points on those structures. optB88-vdW is close kin to rev-vdW-DF2, so their agreement shows little. RPBE has no dispersion, so it binds large fragments too weakly, to the slab and to each other. A star marks what is adsorbed. Energies are electronic, with no zero-point energy unless they say so. PET-MAD ran with D3 dispersion. The slab is Ta27Si60, with its lowest 45 atoms held, in a cell of 1.53 nm² by 25 Å, with a dipole correction. Its k-mesh is 2×2 shifted for structures and 3×3 shifted for energies, which are extrapolated from a Gaussian smearing of 0.2 eV. Each energy had a search for lower electronic states. rev-vdW-DF2's also tested for a magnet, and the other methods have spin only where it found one. In a bond or a structure the slab's atoms are marked (s) and the layer's (l), and z is from the slab's highest atom under the layer alone. Atoms count as bonded within 1.22 times the sum of their covalent radii plus 0.1 Å, and hollows of different stacking aren't told apart. Wavenumbers are with the slab held still, so by the reduced mass the stretch of a bond to one of its atoms is too low, by up to about half where that atom is much the lighter. The layer is held still too, so the stretch of a heavy atom's bond to one of its light atoms can be several times too low. The layer's copies are spectators, and whatever the equation names is added to them. Every structure has that same count, which stay whole on the slab but are arranged anew, and its energy is taken against the layer alone, as its own search arranged it, which needn't be the lowest way. What is added can squeeze the spectators into the rest of a small cell, which can cost more than on a wide face at this coverage. Only a metal atom that is added, bare or in a complex, may bond to spectators, and not if one of its ligands is their like. Any other bond to one counts as another species, and so as another step. Whether such a layer would form, or last at a process's temperature, isn't tested here.", "the_layer_alone_in_rev-vdW-DF2": {"copies_by_their_bonds": {"C to 1 Si": 7, "C to 1 Si and 1 Ta; H to 1 Ta": 3, "C to 1 Ta": 2}, "it_rebuilds_the_face": "It moves atoms of the slab by up to about 1.1 Å."}, "known_errors": ["Against 9 binding energies of H, O and small molecules on Ru, Rh and Ir, derived from measurements, the mean absolute error was 0.33 eV (29% of the mean size) in rev-vdW-DF2, 0.49 (43%) in r²SCAN+rVV10, 0.33 (29%) in optB88-vdW and 0.29 (25%) in RPBE. In rev-vdW-DF2, all of them were too strong. RPBE's error is mostly that of NH₃ and two alkanes, which it binds too weakly or not at all. In rev-vdW-DF2, 7 differences between them of over 0.2 eV (0.61 on average) were 25% off, and 100% had the right sign. So rev-vdW-DF2 missed our pass mark (0.2 eV and 25%, with differences under 50% off and 85% right in sign). Trends between faces are barely tested. No measured case had a halogen, a precursor or a large ligand, or was on Mo or a compound.", "That check is of clean faces. Among spectators only two values were checked, water's binding among O on Ru and CO's barrier to burning among O on Rh (with 0.44 of a layer, against the measured 0.5), and the mean absolute error was 0.18 eV (20% of the mean size) in rev-vdW-DF2, 0.33 (37%) in r²SCAN+rVV10, 0.18 (21%) in optB88-vdW and 0.27 (30%) in RPBE. These are too few for a pass.", "A lower arrangement may exist. A fragment that is no step's reactant has seldom had such a start.", "Of 161 random states and tops on covered faces, a search twice as long from another seed found one lower by over 0.1 eV for 29 (18%), by 1.12 eV at most, and only a higher one for 25. It found one for 1 of the 2 that had none.", "In 14 random cases with no spin in the narrower cells, VASP's r²SCAN+rVV10 gave the saddles' heights over their two ends within 0.008 eV of this program's on average (1.0% of their mean size), and 0.04 eV at worst."], "search": "The learned potential PET-MAD relaxed 118 starts, and then 64 changes to the lowest. Some were set aside, as it broke up (9 starts); one of the slab's atoms left its site (6 starts); a spectator broke up (2 starts); a spectator rose out of contact with the slab (1 start). Another learned potential relaxed the lowest again. DFT relaxed 5 of the proposed structures.", "reaction": "SiH4(g) → SiH3* + 0.5 H2(g)", "its_energy_eV": {"covered": {"rev-vdW-DF2": -0.54, "r²SCAN+rVV10": -0.61, "optB88-vdW": -0.4, "RPBE": 0.31, "range": "0.92 eV, 198% of their mean size (0.21 eV without RPBE)", "signs": "differ, but only by RPBE's"}, "clean": {"rev-vdW-DF2": -0.89, "r²SCAN+rVV10": -0.98, "optB88-vdW": -0.83, "RPBE": -0.37}}, "rise_from_the_clean_face_eV": {"rev-vdW-DF2": 0.34, "r²SCAN+rVV10": 0.37, "optB88-vdW": 0.43, "RPBE": 0.68, "range": "0.34 eV, 75% of their mean size (0.09 eV without RPBE)", "signs": "agree"}, "in_rev-vdW-DF2": {"bonded": "Si to 1 Si and 2 Ta; H to 1 Ta", "bonded_on_the_clean_face": "Si to 1 Si and 1 Ta; H to 1 Ta", "bonds_to_the_slab_Å": {"Si1–Ta(s)": [2.63, 2.75], "Si1–Si(s)": [2.64], "H3–Ta(s)": [1.91]}, "own_bonds_Å": {"Si1–H2": 1.51, "Si1–H3": 1.67, "Si1–H4": 1.51}, "bader_charge_e": -0.43, "bader_charges_e": {"Si1": 1.46, "H2": -0.64, "H3": -0.61, "H4": -0.64}, "work_function_eV": {"the_layer_alone": 3.86, "with_it": 3.89}, "wavenumbers_cm-1": "181 209 288 465 520 703 724 963 1270 1483 2031 2052", "to_the_nearest_spectators_Å": ["Si1–H(l) 2.55", "H2–H(l) 2.62", "H3–H(l) 2.70"], "structure_Å": "Si1 0.00 0.00 0.44; H2 0.43 1.28 1.12; H3 1.46 -0.80 0.40; H4 -0.43 -0.82 1.63; Ta(s) -1.35 0.10 -1.82; Ta(s) 1.65 -1.09 -1.47; Si(s) -0.71 -2.22 -0.80; H(l) -1.84 0.58 2.11; H(l) 0.76 3.70 2.05; H(l) 3.34 -1.59 2.17"}, "notes_on_the_results": {"doubts": ["SiH3*, with the layer, moves an atom of the slab by about 1.74 Å, so it doesn't simply lie on the face as that was cut."]}, "run_times": ["a search for a fragment's layers with the learned potential PET-MAD (167 atoms): 6,184 s on 16 vCPUs (AMD EPYC).", "anneals by molecular dynamics, and relaxations with a learned potential, and not DFT (135 atoms): 141 s on one shared H100.", "relaxations with a learned potential, and not DFT, 2 runs (135 to 139 atoms): 1 to 2 s each on one shared H100.", "rev-vdW-DF2 relaxation of a slab in our DFT code, 10 runs (135 to 139 atoms): 177 to 523 s each on 16 vCPUs (AMD EPYC, Intel Xeon).", "rev-vdW-DF2 single point on a slab in our DFT code, with a search for lower electronic states, 3 runs (135 to 139 atoms): 43 to 1,014 s each on 16 vCPUs (AMD EPYC, Intel Xeon).", "a search for a fragment's poses with the learned potential PET-MAD (91 atoms): 136 s on 16 vCPUs (AMD EPYC).", "a search for a fragment's poses among spectators with the learned potential PET-MAD (139 atoms): 1,130 s on 16 vCPUs (Intel Xeon).", "r²SCAN+rVV10 single point on a slab in our DFT code, with a search for lower electronic states, 2 runs (135 to 139 atoms): 220 to 309 s each on 16 vCPUs (AMD EPYC).", "optB88-vdW single point on a slab in our DFT code, with a search for lower electronic states, 2 runs (135 to 139 atoms): 64 to 128 s each on 16 vCPUs (AMD EPYC).", "RPBE single point on a slab in our DFT code, with a search for lower electronic states, 2 runs (135 to 139 atoms): 64 to 123 s each on 16 vCPUs (AMD EPYC).", "rev-vdW-DF2 force constants of an adsorbate by finite differences in our DFT code (139 atoms): 757 s on 16 vCPUs (Intel Xeon)."]}